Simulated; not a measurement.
{"formula": "TaFe", "space_group": "Pm-3m", "property": "relaxed structure and formation energy", "method": {"name": "r²SCAN", "program": "our DFT code", "known_error": "On magnetic metals in our tests, it missed measured formation enthalpies by 0.08 eV per atom and volumes by 2% on average. Its competing phases and elements may have used any of our builds. Put on one zero, their energies agreed within 0.13 meV per atom in nine of ten, but about one magnetic run in fifty ended in another state."}, "notes": ["A learned potential took the relaxation's first steps, and DFT finished it. No distortion of lower symmetry was looked for, except any that an order of spins or orbitals brings, so the crystal may be unstable against one.", "The values with spin–orbit coupling rest on a further run, with no atom moved and the spins started along c. All the others leave it out. In our tests on six compounds, our DFT code and VASP differed by 0.01 eV per atom on average in the coupling's effect on the formation energy.", "The hull is built from a list of measured and predicted phases of these elements, in the same method. Most of those were relaxed by a learned potential and then loosely by DFT, which in a few left the potential's cell as it was.", "In our tests the cohesive energies of 22 transition metals missed by 0.4 eV per atom on average, and a compound carries its elements' errors in proportion.", "The states at the Fermi level are averaged over about 0.1 eV.", "The formation energy is relative to bcc Ta and ferromagnetic bcc Fe.", "r²SCAN puts the magnetic metals Cr, Fe and Co too low in energy beside many of their compounds, so one that has been made can seem unstable, most of all where that element is among its competing phases. In our tests, the formation energies of CoSb, Co₂P, Zr₂Co, HfCo₂, FeGe, FeSi and Cr₃Si lay about 0.1 to 0.2 eV per atom above measured ones, but those of Pt's alloys with Cr or Fe (CrPt₃, FePt, FePt₃ and Fe₃Pt) lay about as far below.", "r²SCAN can give a metal moments that are too large, or that the real one lacks, and can choose the wrong order."], "values": {"formation_energy_eV_per_atom": -0.049, "energy_above_hull_meV_per_atom": 43, "cohesive_energy_eV_per_atom": 6.36, "band_gap_eV": 0.0, "states_at_fermi_level_per_eV_per_atom": 0.6, "unenhanced_sommerfeld_coefficient_mJ_per_K2_per_mol_of_atoms": 1.41, "density_g_per_cm3": 13.7, "volume_Å3_per_atom": 14.35, "magnetic_order": "ferromagnetic", "kind_of_order_is_decided_in_this_method": true, "net_moment_μB_per_formula_unit": 0.98, "formation_energy_with_spin_orbit_eV_per_atom": -0.063, "band_gap_with_spin_orbit_eV": 0.0, "states_at_fermi_level_with_spin_orbit_per_eV_per_atom": 0.59, "dimensions_of_bonding": 3, "is_polar": false, "nearest_neighbours_Å": {"Ta–Fe": 2.65}, "neighbours": {"Ta": "8 Fe at 2.65 Å and 6 Ta at 3.06 Å", "Fe": "8 Ta at 2.65 Å and 6 Fe at 3.06 Å"}, "lowest_mixture_of_other_formulas": [{"formula": "Ta7Fe6", "space_group": "R-3m", "share_of_atoms": 0.5, "formation_energy_eV_per_atom": -0.089, "structure_is_from": "the Materials Project"}, {"formula": "Ta6Fe7", "space_group": "R-3m", "share_of_atoms": 0.5, "formation_energy_eV_per_atom": -0.094, "structure_is_from": "the Materials Project"}], "energy_above_that_mixture_meV_per_atom": 43}, "structure": {"cell": {"a": 3.062}, "sites": [["Ta", "1a", 0, 0, 0], ["Fe", "1b", 0.5, 0.5, 0.5]], "relaxed_in": "r²SCAN", "before_relaxation": {"source": "a calculated one from the Open Quantum Materials Database", "space_group": "Pm-3m", "cell": {"a": 3.063}, "sites": [["Ta", "1a", 0, 0, 0], ["Fe", "1b", 0.5, 0.5, 0.5]]}}, "notes_on_the_results": {"notes": ["Another structure of this formula, one from the Materials Project in space group R-3m, lies 42 meV per atom below the crystal. That structure has a formation energy of −0.091 eV per atom and 14.6 Å³ per atom, and is listed with 26 atoms in its primitive cell. On its own mesh of k-points, that structure's gap is zero in r²SCAN.", "The relaxed crystal is itself among the listed phases, one built by analogy with a form of TaRu."]}, "run_times": {"relaxation_and_ground_state": ["The learned potential PET-OMat, first guess at the structure, which DFT may not use (2 atoms): 7 s on 4 vCPUs (AMD EPYC).", "Our DFT code, r²SCAN single point, 11 runs: from 4 s (2 atoms, 500 k-points, spin-polarised) to 21 s (8 atoms, 512 k-points, spin-polarised, light settings) on 4 vCPUs (Intel Xeon), summing to 1.9 min.", "Our DFT code, r²SCAN single point (8 atoms, 2,048 k-points, spin-polarised): 12 s on 16 vCPUs (AMD EPYC).", "Our DFT code, r²SCAN relaxation, 4 runs (spin-polarised): from 10 s (2 atoms, 3,456 k-points, 5 steps) to 24 s (2 atoms, 8,192 k-points, 4 steps) on 4 vCPUs (Intel Xeon), summing to 71 s.", "Our DFT code, r²SCAN relaxation, 2 runs (spin-polarised): 8 s (8 atoms, 324 k-points, 6 steps) and 26 s (4 atoms, 4,096 k-points, 5 steps) on 16 vCPUs.", "Our DFT code, r²SCAN single point, 3 runs (2 atoms, spin-polarised, light settings): from 7 s (13×13×13 k-mesh) to 8 s (2,048 k-points) on 4 vCPUs (Intel Xeon), summing to 22 s.", "Our DFT code, r²SCAN single point with band energies (2 atoms, 8,192 k-points, bands at 248 k-points, spin-polarised): 21 s on 4 vCPUs (Intel Xeon).", "Our DFT code, r²SCAN single point with density of states (2 atoms, 4,394 k-points, spin-polarised): 15 s on 4 vCPUs (Intel Xeon).", "Our DFT code, r²SCAN+SOC single point with density of states (2 atoms, 4,394 k-points): 32 s on 4 vCPUs (Intel Xeon).", "Together these used 31 vCPU-minutes."]}}